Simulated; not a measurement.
{"formula": "InPO4·2H2O", "space_group": "P2_1/c", "property": "surface energy and band edges", "of": {"face": "(0 1 0)", "termination": "H (out of OH2), with half a plane of O at 0.37 Å, OH (out of OH2) at 0.91 Å and PO at 1.87 Å beneath it as cut"}, "method": {"name": "r²SCAN on a slab, with HSE06 for the band edges that are marked so", "program": "dft", "known_error": "In our tests on ten faces, ionisation energies were on average 0.4 eV off in HSE06 and 0.8 in r²SCAN, and up to 1.1 and 1.7 too low (MgO), and seven faces' affinities 0.3 and 0.4 eV off on average, and up to 0.9 and 1.2; the surface energy is untested."}, "notes": ["The band edges are the crystal's own, and leave out the face's states in the gap.", "The cut isn't flat, but goes round some atoms.", "The cut breaks 4.2 In–O (2.16 Å) bonds per nm², besides 8.4 H···O (1.61 to 1.73 Å) hydrogen bonds, for the two new faces together.", "The slab is bare and stoichiometric. A learned potential (PET-OMat) chose its cut and starting positions, from which r²SCAN relaxed it, with its middle held. A reconstruction may have been missed.", "The remaining notes are on the crystal's structure and ground state.", "The gap in r²SCAN is typically 20 to 30% too narrow, by our tests."], "caution": "Some of these results are doubtful; see the notes after them.", "values": {"surface_energy_J_per_m2": 0.46, "ionisation_energy_eV": 7.82, "electron_affinity_eV": 3.0, "ionisation_energy_hse06_eV": 8.71, "electron_affinity_hse06_eV": 2.67, "gap_at_face_eV": 4.59, "filled_surface_states_above_valence_top_eV": 0.23, "tensile_surface_stress_averaged_over_directions_N_per_m": -0.2, "outer_atoms_move_out_from_slab_middle_A": {"H": 0.28}}, "structure": {"cell": {"a": 5.385, "b": 10.391, "c": 10.084, "beta": 118.81}, "sites": [["In", "4e", 0.1229, 0.1714, 0.2111], ["H", "4e", 0.0869, 0.0394, 0.7419], ["H", "4e", 0.3751, 0.1546, 0.5288], ["H", "4e", 0.3589, 0.5466, 0.2891], ["H", "4e", 0.4035, 0.6857, 0.0258], ["P", "4e", 0.2676, 0.6431, 0.6742], ["O", "4e", 0.06, 0.6666, 0.7362], ["O", "4e", 0.161, 0.7091, 0.5193], ["O", "4e", 0.1506, 0.5501, 0.2402], ["O", "4e", 0.2961, 0.4966, 0.66], ["O", "4e", 0.42, 0.1377, 0.447], ["O", "4e", 0.4413, 0.2011, 0.7146]], "relaxed_in": "r²SCAN", "starting_structure": "a measured one from the Crystallography Open Database", "slab": {"atoms": 96, "thickness_A": 20.8, "surface_cell": {"a": 5.39, "b": 8.85, "gamma": 86.6}}}, "ground_state": {"method": "r²SCAN", "program": "dft", "energy_above_hull_meV_per_atom": 0, "magnetic_order": "none"}, "notes_on_the_results": {"notes": ["Relaxing forms new H–O bonds of 1.00 Å.", "It moves H atoms by up to 3.1 Å, so the values are of a face that has rearranged, and may no longer end as it was cut.", "The remaining notes are on the crystal's structure and ground state.", "The crystal's relaxation moved far from the starting structure."]}, "run_times": {"this_property": ["The learned potential PET-OMat, first guess at the structure, which DFT may not use (48 atoms): 11 s on 4 vCPUs (Intel Xeon).", "The learned potential PET-OMat, screening and relaxations of candidate slabs, 5 runs: from 15 s (at most 128 atoms) to 18 min (at most 200 atoms, 10 faces) on 16 vCPUs, summing to 36 min.", "r²SCAN relaxation in a fixed cell, 6 runs (cell with vacuum): from 17 s (48 atoms, 6 k-points, 8 steps) to 2.8 min (240 atoms, 4 k-points, 9 steps) on 16 vCPUs (AMD EPYC), summing to 6.4 min.", "r²SCAN single point, 12 runs: from 8 s (48 atoms, 6 k-points, cell with vacuum) to 92 s (240 atoms, 6 k-points, cell with vacuum) on 16 vCPUs, summing to 5.6 min.", "r²SCAN single point with band energies, 3 runs (cell with vacuum): from 45 s (96 atoms, 12 k-points, bands at 29 k-points) to 2.8 min (240 atoms, 6 k-points, bands at 17 k-points) on 16 vCPUs (AMD EPYC), summing to 5.0 min.", "r²SCAN single point with band energies, 2 runs (48 atoms, bands at 1 k-point): 16 s (16 k-points) and 17 s (12 k-points) on 4 vCPUs (AMD EPYC).", "HSE06 single point, 4 runs: from 18 s (48 atoms, 12 k-points) to 2.4 min (144 atoms, 4 k-points, cell with vacuum) on 16 vCPUs (AMD EPYC), summing to 5.4 min.", "Together these used 16 vCPU-hours.", "These runs were for 3 cuts of its faces together."]}}